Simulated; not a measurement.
{"material": "V₃Pd on Si(111)", "family": "metallic compounds on silicon and germanium", "design": {"semiconductor": "Si", "face": "(111)", "contact": "V3Pd"}, "name": "V₃Pd on Si(111)", "semiconductor": "Si", "semiconductor_face": "(111)", "contact": "V3Pd", "contact_structure": "relaxed from COD 1523039", "contact_space_group": "Pm-3n", "spin": "none, so any magnetic order is left out", "terminating_element": null, "segregated_element": null, "method": "Periodic cells of alternating semiconductor and contact, each with two interfaces and its own orientation of the contact, which takes the strain. The learned potential PET-MAD chose each cell's endings and arrangement. Our DFT code then relaxed all but the semiconductor's middle in r²SCAN (PAW, 480 eV). A barrier joins r²SCAN's Fermi level to the bulk's HSE06 band edges through the electrostatic potential in that middle, with spin–orbit coupling in the valence edge. It and the interface energy are means of the cell's two interfaces. The interface energy is against the bulk semiconductor and the strained contact, whose strain energy is the learned potential's, at the chemical potentials given, and against the pure element for any added atoms. A relaxation has settled once its forces are under 0.12 eV/Å and the next step promises under 0.03 eV, or once they are under 0.35 eV/Å and two steps have gained under 0.03 eV.", "check_against_measurements": {"summary": "This method failed its comparison with measurements on such contacts. Against published barriers of 12 compound contacts on Si and Ge, half of them sputtered nitrides and most with one reading, it was 0.30 eV off (root mean square). The difference between two contacts was 0.36 eV off, which is worse than the 0.26 eV of predicting none, and had the right sign in only 7 of 18 pairs that differ by 0.2 eV or more. Three of the nitrides, including the worst miss, had an amorphous layer at the interface, which the calculation lacks, but it fails without them too. SiGe and interface energies are unchecked. So these values are this method's, and aren't known to be a real contact's.", "properties": {}}, "notes": ["every interface is clean and at 0 K; the search lets the outer 3 to 4 Å of each crystal mix, which for a reactive metal can take up most or all of the contact, as that may be only 11 Å thick", "the search is short and can miss the lowest arrangement, and the barriers have no image lowering or band bending", "the k-mesh is shifted to leave out the zone's centre, so states at a band's very edge aren't sampled; a negative barrier means that the Fermi level lies in the band, and its size is rough", "VASP supplied the band edges' small steps from the k-mesh to the true extrema, and the spin–orbit shift"], "caution": "Some of these results are doubtful; see the notes after them.", "electron_barrier_eV": 0.41, "hole_barrier_eV": 0.71, "hse06_band_gap_eV": 1.12, "interface_energy_J_per_m2": -0.27, "values_are": "means over the cells", "cells_without_a_result": 0, "barrier_standard_error_eV": 0.14, "barrier_standard_error_is": "from the 0.14 eV by which such a contact's cells usually scatter", "chemical_potentials_against_the_elements_eV": {"Si": 0.0, "V": -0.09, "Pd": -0.28}, "cells": [{"contact_face": "(111)", "contact_strains_percent": [-1.5, -1.5], "area_angstrom2": 38.4, "formula": "Pd13Si46V30", "electron_barrier_eV": 0.41, "hole_barrier_eV": 0.71, "interface_energy_J_per_m2": -0.27, "depth_of_the_deepest_atom_whose_bonding_differs_from_the_bulks_angstrom": 4.0, "k_mesh": [6, 6, 1], "largest_force_eV_per_angstrom": 0.067, "relaxation_settled": true, "thickest_mixed_layer_angstrom": 2.2, "contact_atoms": 43, "contact_atoms_over_3.6_angstrom_from_the_semiconductors": 25, "structure_from_the_learned_potential": {"lattice_angstrom": [[0.0, 6.662, 0.0], [-5.77, -3.331, 0.0], [2.145, -2.24, 37.586]], "species": ["V", "V", "V", "Pd", "V", "V", "V", "Pd", "V", "V", "V", "Si", "Si", "Si", "Si", "Si", "Pd", "Pd", "Si", "Si", "Si", "Si", "Si", "Si", "Si", "Si", "Si", "Si", "Si", "Si", "Si", "Si", "Si", "Si", "Si", "Si", "Si", "Si", "Si", "Si", "Si", "Si", "Si", "Si", "Si", "Si", "Si", "Si", "Si", "Si", "Si", "Si", "Si", "Si", "Pd", "Pd", "Si", "Si", "Si", "Si", "Si", "V", "V", "V", "Pd", "V", "V", "V", "Pd", "V", "V", "V", "Pd", "V", "V", "V", "Pd", "V", "V", "V", "Pd", "V", "V", "V", "Pd", "V", "V", "V", "Pd"], "cartesian_positions_angstrom": [[-3.293, 3.647, -15.226], [-0.467, 3.61, -15.215], [-1.904, 1.174, -15.21], [-3.826, -0.516, -14.55], [-4.296, 2.014, -13.869], [-1.385, 5.298, -13.837], [-5.733, -2.217, -13.829], [-1.883, 2.808, -13.022], [-2.348, 0.233, -12.484], [-3.791, 4.507, -12.467], [-5.237, 0.375, -12.431], [-5.737, 2.787, -11.968], [-3.564, 2.007, -11.359], [-0.32, 1.769, -11.333], [-1.684, 4.577, -11.067], [-3.877, -0.41, -10.521], [-4.176, 3.773, -9.882], [-1.499, 0.314, -9.903], [-1.917, 3.5, -8.528], [-3.824, 0.083, -8.209], [-5.735, -3.274, -8.029], [-1.915, 1.313, -7.512], [-0.029, 4.478, -7.463], [-3.751, -2.115, -7.434], [-1.923, 1.11, -5.104], [-3.846, -2.221, -5.104], [0.0, 4.442, -5.104], [0.0, 2.221, -4.318], [-1.923, -1.11, -4.318], [-3.846, 2.221, -4.318], [0.0, 2.221, -1.963], [-1.923, -1.11, -1.963], [-3.846, 2.221, -1.963], [-3.846, 0.0, -1.178], [0.0, 6.662, -1.178], [-1.923, 3.331, -1.178], [-3.846, 0.0, 1.178], [0.0, 6.662, 1.178], [-1.923, 3.331, 1.178], [-1.923, 1.11, 1.963], [-3.846, -2.221, 1.963], [0.0, 4.442, 1.963], [-1.923, 1.11, 4.318], [-3.846, -2.221, 4.318], [0.0, 4.442, 4.318], [0.0, 2.221, 5.104], [-1.923, -1.11, 5.104], [-3.846, 2.221, 5.104], [-3.887, 2.13, 7.54], [-5.774, -1.178, 7.421], [-1.932, 3.264, 8.239], [-1.956, -1.186, 7.442], [-3.89, -0.102, 8.363], [-5.79, -3.37, 8.271], [-1.951, -0.409, 9.885], [0.023, 1.905, 9.941], [-1.785, 3.743, 10.575], [-5.004, 1.688, 11.429], [-3.787, -1.21, 11.356], [-1.939, 1.333, 11.489], [0.265, 0.579, 12.119], [-3.161, -3.539, 12.516], [-0.241, 3.079, 12.493], [-1.597, -1.143, 12.54], [-3.593, 0.56, 13.209], [-4.093, -1.908, 13.951], [-1.168, 1.385, 13.955], [0.257, -1.081, 13.98], [-1.676, -2.775, 14.636], [-2.163, -0.277, 15.344], [-5.034, -0.246, 15.341], [-3.571, 2.215, 15.342], [0.26, 0.572, 16.056], [-0.234, -1.929, 16.744], [-3.105, -1.935, 16.738], [-1.658, 2.237, 16.751], [-3.592, 0.568, 17.452], [-1.185, -0.262, 18.147], [-4.075, -3.596, 18.147], [0.258, 2.232, 18.153], [-1.67, -2.761, 18.848], [-2.15, 1.401, 19.552], [-5.034, 1.407, 19.547], [-3.591, -1.094, 19.554], [0.256, 0.572, 20.245], [-3.105, -3.605, 20.945], [-0.225, 3.084, 20.952], [-1.677, -1.098, 20.949], [-3.596, 0.573, 21.647]]}, "structure_relaxed_in_r2scan": {"lattice_angstrom": [[0.0, 6.662, 0.0], [-5.77, -3.331, 0.0], [2.215, -2.429, 37.712]], "species": ["V", "V", "V", "Pd", "V", "V", "V", "Pd", "V", "V", "V", "Si", "Si", "Si", "Si", "Si", "Pd", "Pd", "Si", "Si", "Si", "Si", "Si", "Si", "Si", "Si", "Si", "Si", "Si", "Si", "Si", "Si", "Si", "Si", "Si", "Si", "Si", "Si", "Si", "Si", "Si", "Si", "Si", "Si", "Si", "Si", "Si", "Si", "Si", "Si", "Si", "Si", "Si", "Si", "Pd", "Pd", "Si", "Si", "Si", "Si", "Si", "V", "V", "V", "Pd", "V", "V", "V", "Pd", "V", "V", "V", "Pd", "V", "V", "V", "Pd", "V", "V", "V", "Pd", "V", "V", "V", "Pd", "V", "V", "V", "Pd"], "cartesian_positions_angstrom": [[-3.39, 3.781, -15.327], [-0.542, 3.726, -15.331], [-2.037, 1.293, -15.337], [-3.936, -0.388, -14.642], [-4.417, 2.162, -13.928], [-1.466, 5.42, -13.925], [-5.866, -2.099, -13.926], [-1.994, 2.931, -13.198], [-2.467, 0.369, -12.558], [-3.94, 4.639, -12.519], [-5.368, 0.544, -12.444], [-5.845, 2.955, -12.052], [-3.661, 2.13, -11.412], [-0.459, 1.915, -11.442], [-1.773, 4.743, -11.355], [-3.976, -0.301, -10.61], [-3.509, 3.913, -9.847], [-1.516, 0.39, -9.975], [-1.883, 3.303, -8.205], [-3.815, -0.012, -8.251], [-5.643, -3.36, -8.283], [-1.84, 1.094, -7.481], [0.036, 4.442, -7.489], [-3.797, -2.199, -7.407], [-1.923, 1.11, -5.104], [-3.846, -2.221, -5.104], [0.0, 4.442, -5.104], [0.0, 2.221, -4.318], [-1.923, -1.11, -4.318], [-3.846, 2.221, -4.318], [0.0, 2.221, -1.963], [-1.923, -1.11, -1.963], [-3.846, 2.221, -1.963], [-3.846, 0.0, -1.178], [0.0, 6.662, -1.178], [-1.923, 3.331, -1.178], [-3.846, 0.0, 1.178], [0.0, 6.662, 1.178], [-1.923, 3.331, 1.178], [-1.923, 1.11, 1.963], [-3.846, -2.221, 1.963], [0.0, 4.442, 1.963], [-1.923, 1.11, 4.318], [-3.846, -2.221, 4.318], [0.0, 4.442, 4.318], [0.0, 2.221, 5.104], [-1.923, -1.11, 5.104], [-3.846, 2.221, 5.104], [-3.872, 2.2, 7.55], [-5.76, -1.111, 7.426], [-1.914, 3.338, 8.251], [-1.936, -1.121, 7.425], [-3.84, -0.034, 8.328], [-5.789, -3.305, 8.24], [-1.935, -0.436, 9.906], [0.078, 1.927, 9.949], [-1.754, 3.752, 10.606], [-5.043, 1.65, 11.504], [-3.728, -1.28, 11.376], [-1.93, 1.342, 11.472], [0.263, 0.546, 12.101], [-3.191, -3.576, 12.473], [-0.245, 3.054, 12.535], [-1.577, -1.196, 12.588], [-3.589, 0.52, 13.238], [-4.118, -1.924, 13.949], [-1.162, 1.307, 13.945], [0.267, -1.084, 14.018], [-1.69, -2.836, 14.67], [-2.191, -0.325, 15.378], [-5.062, -0.268, 15.354], [-3.554, 2.176, 15.352], [0.252, 0.542, 16.099], [-0.256, -1.96, 16.749], [-3.136, -1.988, 16.76], [-1.688, 2.182, 16.761], [-3.625, 0.522, 17.467], [-1.21, -0.301, 18.168], [-4.102, -3.647, 18.178], [0.232, 2.198, 18.191], [-1.689, -2.805, 18.873], [-2.182, 1.363, 19.564], [-5.05, 1.356, 19.57], [-3.622, -1.144, 19.572], [0.22, 0.522, 20.266], [-3.149, -3.661, 20.974], [-0.255, 3.032, 21.017], [-1.714, -1.139, 20.97], [-3.618, 0.521, 21.657]]}}], "notes_on_the_results": {"notes": ["the chemical potentials given are in the middle of the range that the two crystals allow; the search could add or remove atoms at those, as if from a reservoir, and the interface energy includes what that gained; had the two crystals been their only source, with pure elements left over, the same cells would give about −0.1 J/m², or less if those elements reacted in turn", "in its cell the two crystals have mixed, so the interface isn't abrupt: the barrier there is that of the mixed layer found, and not of the contact's own crystal and face, and the interface energy includes the heat of that reaction, as far as this thin cell and short search let it go"]}, "run_times": ["structure search with the learned potential PET-MAD, 2 runs (89 to 144 atoms): 538 to 1,141 s each on 16 vCPUs (AMD EPYC).", "r²SCAN relaxation in our DFT code (89 atoms): 63 s on 16 vCPUs (AMD EPYC).", "r²SCAN single point in our DFT code (89 atoms): 433 s on 16 vCPUs (AMD EPYC)."]}